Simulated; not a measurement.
{"formula": "Tl2U2HfTe6", "space_group": "C2/m", "property": "relaxed structure and formation energy", "method": {"name": "r²SCAN+rVV10", "program": "dft", "known_error": "On compounds of Pa to Cm in our tests, with or without rVV10, it missed over 50 measured formation enthalpies by 0.07 to 0.08 eV per atom and 147 volumes by 2.2% on average. Its competing phases and elements may have used any of our builds. Put on one zero, their energies agreed within 0.13 meV per atom in nine of ten, but about one magnetic run in fifty ended in another state."}, "notes": ["A learned potential took the relaxation's first steps, and DFT finished it. No distortion of lower symmetry was looked for, except any that an order of spins or orbitals brings, so the crystal may be unstable against one.", "The values with spin–orbit coupling rest on a further run, with no atom moved and the spins started along c. All the others leave it out. With Pa to Cm we haven't tested the coupling's effect on the formation energy against measurement, and it can differ much between functionals and between programs.", "The hull is built from a list of measured and predicted phases of these elements, in the same method. Most of those were relaxed by a learned potential and then loosely by DFT, which in a few left the potential's cell as it was.", "In our tests the cohesive energies of 22 transition metals missed by 0.4 eV per atom on average, and a compound carries its elements' errors in proportion.", "In our tests the cohesive energies of Th to Cm missed by up to 1 eV per atom.", "Without spin–orbit coupling, which lowers free atoms of Tl, Pb, Bi and Po, the cohesive energy is too high.", "A label such as Te1 counts that element's sites, in the structure's order.", "Our list of phases has no other structure of this formula, so none was compared.", "A partly filled 5f shell has several states in r²SCAN, and a calculation can end in one that is up to 0.1 eV per atom above the lowest, with another gap and another ranking of the magnetic orders. In our tests, r²SCAN's volumes for metals with moments on uranium ran from 4% too small to 7% too large.", "The moments on uranium are the spins alone, without the orbital moment, which opposes the spin and is usually as large or larger. The real moments on uranium, and their order, may be quite different, and in many such metals they vanish.", "Uranium has no stable isotope, so this crystal is radioactive.", "r²SCAN+rVV10 can give a metal moments that are too large, or that the real one lacks, and can choose the wrong order."], "caution": "Some of these results are doubtful; see the notes after them.", "structure": {"cell": {"a": 7.542, "b": 13.015, "c": 8.495, "beta": 108.09}, "sites": [["Tl", "4g", 0, 0.1732, 0], ["U", "4h", 0, 0.3317, 0.5], ["Hf", "2c", 0, 0, 0.5], ["Te", "4i", 0.2364, 0, 0.2834], ["Te", "8j", 0.2341, 0.1536, 0.7178]], "relaxed_in": "r²SCAN+rVV10", "before_relaxation": {"source": "a calculated one from the Alexandria database", "space_group": "C2/m", "cell": {"a": 7.358, "b": 12.733, "c": 8.814, "beta": 107.03}, "sites": [["Tl", "4g", 0, 0.1713, 0], ["U", "4h", 0, 0.3316, 0.5], ["Hf", "2c", 0, 0, 0.5], ["Te", "4i", 0.2443, 0, 0.2885], ["Te", "8j", 0.235, 0.1568, 0.7134]]}}, "values": {"formation_energy_eV_per_atom": -0.839, "energy_above_hull_meV_per_atom": 38, "cohesive_energy_eV_per_atom": 4.33, "band_gap_eV": 0.0, "states_at_fermi_level_per_eV_per_atom": 0.04, "unenhanced_sommerfeld_coefficient_mJ_per_K2_per_mol_of_atoms": 0.11, "density_g_per_cm3": 7.66, "volume_Å3_per_atom": 36.03, "magnetic_order": "ferromagnetic", "kind_of_order_is_decided_in_this_method": false, "net_moment_μB_per_formula_unit": 6.0, "formation_energy_with_spin_orbit_eV_per_atom": -0.796, "band_gap_with_spin_orbit_eV": 0.0, "states_at_fermi_level_with_spin_orbit_per_eV_per_atom": 0.12, "dimensions_of_bonding": 3, "is_polar": false, "nearest_neighbours_Å": {"Hf–Te": 2.92, "U–Te": 3.13, "Tl–Te": 3.37}, "neighbours": {"Tl": "6 Te (2 at 3.37, 2 at 3.40 and 2 at 3.44 Å) [TlTe₆ octahedron, angles 74 to 103°]", "U": "6 Te (2 at 3.13 and 4 at 3.14 Å) [UTe₆ octahedron, angles 84 to 93°]", "Hf": "6 Te (4 at 2.92 and 2 at 2.93 Å) [HfTe₆ octahedron, angles 87 to 93°]", "Te1": "1 Hf at 2.93 Å, 2 U at 3.14 Å and 2 Tl at 3.37 Å", "Te2": "1 Hf at 2.92 Å, 2 U at 3.13 and 3.14 Å and 2 Tl at 3.40 and 3.44 Å"}, "lowest_mixture_of_other_formulas": [{"formula": "TlUTe2", "space_group": "R-3m", "share_of_atoms": 0.727, "formation_energy_eV_per_atom": -0.839, "structure_is_from": "OQMD"}, {"formula": "HfTe2", "space_group": "P-3m1", "share_of_atoms": 0.273, "formation_energy_eV_per_atom": -0.981, "structure_is_from": "the Materials Project"}], "energy_above_that_mixture_meV_per_atom": 38}, "notes_on_the_results": {"notes": ["The states at the Fermi level are averaged over about 0.1 eV. Its bands overlap so little that this average may be what gives it most of them, so they and the Sommerfeld coefficient are only rough.", "Through its 6 Te, Tl shares edges with 3 Tl, 4 U and 2 Hf, and corners with 4 U and 2 Hf. Through its 6 Te, U shares edges with 4 Tl, 3 U and 3 Hf, and corners with 4 Tl. Through its 6 Te, Hf shares edges with 4 Tl and 6 U, and corners with 4 Tl.", "The formation energy is relative to hcp Tl, α-U, hcp Hf and trigonal Te.", "The magnetic order is undecided, since an order that lay near or below parallel spins in rougher runs has no final run on this structure.", "The gap depends on the magnetic order: on the k-points of the final runs in r²SCAN+rVV10, an order with opposed spins at +13.3 meV per U has a gap of about 0.4 eV, where the given order has none.", "Any gap is under 0.05 eV, as the valence and conduction bands touch or nearly do. They are at most 0.04 eV apart. DFT can miss strong correlation in the 5f bands of uranium, so the real states at the Fermi level may be quite different.", "With spin–orbit coupling it has no gap, as the valence and conduction bands, of both spins together, overlap by at least 0.16 eV.", "Its bands, in r²SCAN+rVV10, touch or overlap only slightly, and that functional can close a real gap."]}, "run_times": {"relaxation_and_ground_state": ["The learned potential PET-OMat, first guess at the structure, which DFT may not use (11 atoms): 8 s on 4 vCPUs (AMD EPYC).", "r²SCAN+rVV10 single point (11 atoms, 24 k-points, spin-polarised): 3.1 min on 4 vCPUs (Intel Xeon).", "r²SCAN+rVV10 single point, 13 runs (spin-polarised): from 38 s (11 atoms, 144 k-points, light settings) to 6.3 min (22 atoms, 81 k-points, light settings) on 16 vCPUs, summing to 37 min.", "r²SCAN+rVV10 relaxation, 5 runs (spin-polarised): from 3.1 min (11 atoms, 240 k-points, 4 steps) to 54 min (22 atoms, 60 k-points, 6 steps) on 16 vCPUs, summing to 2.3 h.", "r²SCAN+rVV10 single point, 7 runs: from 16 s (11 atoms, 108 k-points, light settings) to 3.4 min (22 atoms, 90 k-points, spin-polarised, light settings) on 16 vCPUs, summing to 12 min.", "r²SCAN+rVV10 single point with band energies, 4 runs (11 atoms, 252 k-points, spin-polarised): from 61 s (bands at 58 k-points) to 5.8 min (bands at 350 k-points) on 16 vCPUs, summing to 13 min.", "r²SCAN+rVV10 single point with density of states (11 atoms, 48 k-points, 384-point k-mesh for the density of states, spin-polarised): 3.4 min on 16 vCPUs (AMD EPYC).", "r²SCAN+rVV10+SOC single point with density of states (11 atoms, 48 k-points, 384-point k-mesh for the density of states): 6.1 min on 16 vCPUs (Intel Xeon).", "r²SCAN+rVV10+SOC single point with band energies (11 atoms, 48 k-points, bands at 16 k-points): 2.8 min on 16 vCPUs (Intel Xeon).", "Together these used 57 vCPU-hours."]}}